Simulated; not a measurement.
{"formula": "CuAuO2", "space_group": "R-3m", "property": "magnetic ground state among collinear orders", "method": {"name": "r²SCAN", "program": "dft", "known_error": "On oxides and halides that come out as metals without a U in our tests, it told rightly whether a magnet has a net moment or is an antiferromagnet in 25 of 44, and gave moments to 32 of 38 that have no magnetic order. Its competing phases and elements may have used any of our builds. Put on one zero, their energies agreed within 0.13 meV per atom in nine of ten, but about one magnetic run in fifty ended in another state."}, "notes": ["The moments are spins alone, and a site's is that within a sphere whose radius is about 0.4 of its atom's shortest bond.", "The values with spin–orbit coupling rest on a further run, with no atom moved and the spins started along c. All the others leave it out.", "Without a U, r²SCAN can turn an insulating oxide or halide with moments into a metal.", "r²SCAN can give a metal moments that are too large, or that the real one lacks, and can choose the wrong order."], "caution": "Some of these results are doubtful; see the notes after them.", "values": {"magnetic_order": "antiferromagnetic", "kind_of_order_is_decided_in_this_method": false, "net_moment_μB_per_formula_unit": 0.0, "site_moments_μB": {"Cu": [0.89, -0.89], "Au": [0.04, -0.04, 0.0], "O": [0.36, -0.36, 0.13, -0.13]}, "with_spin_orbit": {"sizes_of_spin_moments_μB": {"Cu": 0.88, "O": {"from": 0.13, "to": 0.35}}}, "without_it_on_the_same_k_points": {"sizes_of_spin_moments_μB": {"Cu": 0.89, "O": {"from": 0.13, "to": 0.36}}}, "list_of_orders": [{"order": "the ground state's order (spins opposed in 1/3 of the Cu–Cu pairs at 2.98 Å, 2/3 at 5.17 Å and 1/6 at 6.31 Å)", "energy_meV_per_magnetic_atom": -0.8}, {"order": "parallel spins", "energy_meV_per_magnetic_atom": 0}, {"order": "spins opposed in none of the Cu–Cu pairs at 2.98 Å, none at 5.17 Å and all at 6.31 Å", "energy_meV_per_magnetic_atom": 8.2}, {"order": "spins opposed in 2/3 of the Cu–Cu pairs at 2.98 Å, 1/3 at 5.17 Å and 1/3 at 6.31 Å", "energy_meV_per_magnetic_atom": 33}]}, "structure": {"cell": {"a": 2.987, "c": 18.194}, "sites": [["Cu", "3a", 0, 0, 0], ["Au", "3b", 0, 0, 0.5], ["O", "6c", 0, 0, 0.3889]], "relaxed_in": "r²SCAN", "starting_structure": "a calculated one from the Alexandria database"}, "ground_state": {"method": "r²SCAN", "program": "dft", "energy_above_hull_meV_per_atom": 0}, "notes_on_the_results": {"notes": ["By their coarse meshes of k-points, the list's energies can be several meV off.", "The magnetic order is undecided, since the lowest states are too close to rank with confidence. One of them has a net moment of 1.7 μB per formula unit, and the values are for another. Spins are opposed in 1/3 of the Cu–Cu pairs at 2.99 Å. The spins form (101) layers 2.6 Å apart, two up and two down.", "This is the lowest state found from 12 collinear starts. The list's distances and energies, per Cu, are from rougher runs with fewer k-points, on the structure relaxed from parallel spins. With the two compared states relaxed and with the full k-points, this state lies 1.3 meV per Cu below parallel spins. The list leaves out further states, from +48 up.", "By our own fit to the orders' energies, the couplings compete. So a non-collinear order, which this search leaves out, is likely to be lower.", "In its magnetic order, a distortion strains the crystal by up to 0.2%, which is averaged out in the structure that is given."]}}